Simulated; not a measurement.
{"formula": "PbIn2Br2Cl2", "space_group": "C2/m", "property": "electric field gradients and quadrupole couplings", "method": {"name": "r²SCAN+rVV10", "program": "dft", "known_error": "In our tests on 74 crystals, 83 quadrupole couplings of various elements lay typically 10% from the measured ones, and within 25% four times in five, though small ones can be far off."}, "notes": ["The gradients are for atoms at rest. Vzz is the tensor's principal value of largest size. A coupling is the size of eQVzz/h, for the isotope's tabulated quadrupole moment Q (Stone, IAEA, INDC(NDS)-0833, 2021).", "Spin–orbit coupling is left out, which can move the gradients at and beside Pb and In. In our tests it moved some heavy elements' by next to nothing, and Bi's in Bi₂Se₃ by over half.", "We haven't compared a gradient at Pb with measurement, so the known error doesn't cover it.", "The remaining notes are on the crystal's structure and ground state.", "Without spin–orbit coupling, the gap in r²SCAN+rVV10 of a compound of Pb, Bi or Po can be far wider than the real one, as it is in PbTe and Bi₂Te₃.", "With spin–orbit coupling a gap in r²SCAN+rVV10 is usually too narrow, so it needn't be nearer the real one than the gap without."], "caution": "Some of these results are doubtful; see the notes after them.", "values": {"sites": {"Pb": {"Vzz_1e21_V_per_m2": 6.94, "asymmetry": 0.67}, "In": {"Vzz_1e21_V_per_m2": -3.47, "asymmetry": 0.97, "isotope": "115In", "quadrupole_coupling_size_MHz": 64.8, "highest_NQR_line_MHz": 9.93}, "Br": {"Vzz_1e21_V_per_m2": 12.0, "asymmetry": 0.15, "isotope": "79Br", "quadrupole_coupling_size_MHz": 89.5, "highest_NQR_line_MHz": 44.9}, "Cl": {"Vzz_1e21_V_per_m2": -5.17, "asymmetry": 0.51, "Vzz_axis": "at 90° to its shortest bond (to Pb)", "isotope": "35Cl", "quadrupole_coupling_size_MHz": 10.2, "highest_NQR_line_MHz": 5.32}}}, "structure": {"cell": {"a": 15.28, "b": 4.269, "c": 7.679, "beta": 113.57}, "sites": [["Pb", "2a", 0, 0, 0], ["In", "4i", 0.1334, 0, 0.5823], ["Br", "4i", 0.2108, 0, 0.2435], ["Cl", "4i", 0.4812, 0, 0.2371]], "relaxed_in": "r²SCAN+rVV10", "starting_structure": "a calculated one from the Alexandria database"}, "ground_state": {"method": "r²SCAN+rVV10", "program": "dft", "energy_above_hull_meV_per_atom": 68, "magnetic_order": "none"}, "notes_on_the_results": {"notes": ["By Löwdin's projections, Cl's p orbital along the axis of Vzz holds 1.89 electrons, and the two across it 1.78 each on average. These counts move charge from anions to cations, so they compare only between sites with like neighbours, and to about 0.03 electron. In our tests an imbalance of under 0.2 electron followed the gradient poorly.", "Where the asymmetry is near 1, Vzz's sign and axis say little."]}, "run_times": {"this_property": ["r²SCAN+rVV10 single point with electric field gradients (7 atoms, 200 k-points): 29 s on 4 vCPUs (Intel Xeon).", "r²SCAN+rVV10 single point (7 atoms, 200 k-points): 39 s on 4 vCPUs (Intel Xeon).", "Together these used 4.5 vCPU-minutes."]}}